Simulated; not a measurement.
{"formula": "Cu2P7", "space_group": "C2/m", "property": "point defect", "of": {"defect": "interstitial H"}, "method": {"name": "r²SCAN supercell at one k-point, searched from several starting structures in PBEsol, corrected for its size, and set against HSE06's band edges", "program": "VASP 6.6.1, with our DFT code for the band edges and the permittivity, and pydefect 0.10.1 for the correction"}, "notes": ["Charges from +1 to −1 were calculated, in a supercell of 108 atoms whose images lie 12.6 Å apart. There, at one mean-value k-point, away from Γ, VASP relaxed 13 defect structures with PBEsol, and then, with r²SCAN, the best at each charge that the defect held. A relaxation stops, often at its first step in the second functional, once it is predicted to gain under 4 meV more in the first or 8 meV in the second, and that gain is counted. One that runs out of steps may have up to 50 meV left. The size correction (after Kumagai and Oba) uses a static permittivity of 12.8 to 13.3 by axis.", "H₂ is taken as no richer than at 1000 K and 1 bar, and all else is at 0 K.", "Only its likeliest places were calculated, so a lower one may have been missed. Only the nearest neighbours are listed, so longer bonds may be left out."], "values": {"host_band_gap_eV": 1.29, "stable_charges": [1, -1], "further_charges_may_be_stable": true, "transition_levels": [{"charges": "+1/-1", "above_valence_band_eV": 0.76, "below_conduction_band_eV": 0.53}], "formation_energy_with_fermi_level_at_valence_band_top_eV": {"+1": 0.8, "0": 1.64, "-1": 2.31}, "formation_energy_with_fermi_level_in_mid_gap_eV": 1.44, "growth_for_these_energies": {"favours_the_defect": "most", "chemical_potentials_from_elements_at_0_K_eV": {"H": -0.71}, "in_equilibrium_with": ["H₂ gas at 1000 K and 1 bar"]}, "capture_of_a_carrier": {"charge_before": -1, "captures": "hole", "zero_phonon_line_eV": 0.68, "relaxation_energy_eV": 0.1, "mean_phonon_energy_meV": null, "huang_rhys_factor": null, "classical_barrier_to_nonradiative_capture_eV": null, "emission_peak_if_radiative_eV": 0.58, "emission_width_at_300_K_eV": 0.21}}, "structure": {"cell": {"a": 12.646, "b": 7.243, "c": 14.646, "beta": 107.51}, "sites": [["Cu", "4i", 0.0337, 0, 0.3557], ["Cu", "4i", 0.1562, 0, 0.9669], ["Cu", "4i", 0.2813, 0, 0.5732], ["Cu", "4i", 0.3809, 0, 0.2061], ["P", "4i", 0.1042, 0, 0.796], ["P", "4i", 0.2233, 0, 0.4074], ["P", "4i", 0.3462, 0, 0.0442], ["P", "4i", 0.472, 0, 0.6445], ["P", "8j", 0.0192, 0.2538, 0.5781], ["P", "8j", 0.0924, 0.2646, 0.0181], ["P", "8j", 0.1195, 0.3425, 0.1692], ["P", "8j", 0.2017, 0.2422, 0.6225], ["P", "8j", 0.2053, 0.2346, 0.7758]], "relaxed_in": "r²SCAN", "starting_structure": "a calculated one from the Materials Project"}, "ground_state": {"method": "r²SCAN", "program": "our DFT code", "energy_above_hull_meV_per_atom": 0, "magnetic_order": "none"}, "notes_on_the_results": {"notes": ["Aligned by the mean electrostatic potential, HSE06's valence-band top lies 0.43 eV below r²SCAN's, and its conduction-band bottom 0.04 eV above r²SCAN's, whose gap is 0.82 eV with the supercell's settings. Unless it is said below, a deep level stays put while those edges move, so its depth changes by that edge's shift.", "The level (+1/−1) takes more than one electron at once, but there the charge 0 lies 0.08 eV higher, so near that a negative U isn't shown.", "At a charge of +1, it has 1 P at 1.43 Å. At a charge of −1, it has 1 P at 1.42 Å.", "At a charge of −1 the defect can capture a hole from the valence-band top, which frees 0.68 eV. The atoms then rearrange, by 6.4 amu^½ Å in mass-weighted distance, and give 0.10 eV to phonons, so the emission peaks at 0.58 eV. An atom moves by 1.5 Å or more, so that distance is too long if a like site lies nearer. By the forces that set off that motion, the phonons' mean energy is 68 meV, and so the Huang–Rhys factor is 1.5. That makes the band 0.19 eV wide at half its height in the cold, and 0.21 eV at 300 K. The two states' parabolas cross 0.83 eV up, which is the classical barrier to capture without light. Any error in HSE06's gap passes into these energies. This capture is at the level (0/−1), 0.68 eV above the valence-band top and 0.61 eV below the conduction-band bottom. That isn't among the levels above, since the state at a charge of 0 misses being stable by 0.08 eV where it comes nearest. In that state, with one unpaired electron and 43% of the atoms' spin on one P, it has 1 P at 1.43 Å, and one P atom has moved 0.7 Å away from it. One pair of parabolas doesn't describe so long a move, so the phonons' energy, the Huang–Rhys factor and the barrier can't be trusted. In our tests in GaN, this method's emission peaks were 0.15 to 0.9 eV too low.", "H is bonded at −1 as it is at +1, so it isn't a hydride there, and the two electrons are on the host.", "The remaining notes are on the crystal's structure and ground state.", "At its size, the gap in r²SCAN is typically 20 to 40% too narrow, by our tests, and can be under half the real one."], "on_the_method": {"known_error": "This sort of defect wasn't checked systematically, but donors' levels deeper than 0.1 eV were 0.4 eV from measured ones on average, and anion vacancies' 0.6 eV; formation energies were 0.5 eV off for Schottky and Frenkel pairs, nearly all in halides, and a like calculation of neutral oxygen vacancies was 0.8 eV off."}}, "run_times": {"this_property": ["Our DFT code, r²SCAN single point (36 atoms, 15 k-points): 27 s on 4 vCPUs (Intel Xeon Platinum 8223CL).", "Our DFT code, HSE06 single point with band energies (36 atoms, 30 k-points, bands at 1 k-point): 8.2 min on 32 vCPUs (Intel Xeon).", "Our DFT code, r²SCAN single point with band energies (36 atoms, 32 k-points, bands at 4 k-points): 19 s on 4 vCPUs (AMD EPYC 9R45).", "Our DFT code, r²SCAN DFPT Γ-point phonons, permittivity and Born charges with their ground state (36 atoms, 64 k-points, further k-points of its own for the field's response): 10 min on 16 vCPUs (Intel Xeon 6975P-C).", "pydefect, finite-size charge corrections, 14 runs: 2 s each on 4 vCPUs, summing to 28 s.", "Its runs, timed or not, include those on the perfect crystal, and any on an element, but not those behind its hull of competing phases."]}}